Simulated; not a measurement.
{"formula": "YSi2", "space_group": "P6/mmm", "property": "phonon spectrum", "method": {"name": "harmonic phonons by finite displacements in r²SCAN", "program": "Our DFT code for the forces and phonopy 4.13 for the interpolation, with our own scripts for the force constants and sums", "known_error": "In our tests of r²SCAN, 11 of 136 crystals with a measured structure had an imaginary mode, and in 7 crystals whose lowest mode was at 20i to 73i cm⁻¹, VASP's lay within 9 cm⁻¹ of it."}, "notes": ["The electrons are smeared by 0.15 eV, which weakens any anomaly that comes from the Fermi surface.", "The zone's boundary is listed only where a wave doubles the cell.", "The k-points can move a metal's low modes far: in our tests a denser mesh raised one by half in one metal, and made a large imaginary one real in another.", "A negative frequency is an imaginary one.", "Wavevectors q are in the reciprocal axes of the conventional cell.", "The remaining notes are on the crystal's structure and ground state.", "A real form can lie above another if it is made at high pressure or temperature. DFT can also misrank two forms, as r²SCAN puts rutile above anatase, and hcp Co above bcc."], "caution": "Some of these results are doubtful; see the notes after them.", "values": {"has_imaginary_modes": null, "highest_frequency_cm-1": 436, "optical_frequencies_at_gamma_cm-1": [119, 171, 171, 264, 415, 415], "frequencies_at_zone_boundary_cm-1": {"A": [61, 61, 131, 162, 162, 191, 232, 380, 380], "M": [104, 113, 129, 153, 190, 204, 281, 369, 415], "L": [105, 115, 144, 148, 207, 238, 282, 363, 417]}, "dispersion_cm-1": {"(ζ, 0, 0)": {"ζ = 0": [0, 0, 0, 119, 171, 171, 264, 415, 415], "ζ = 1/8": [-12, 39, 58, 128, 165, 175, 255, 395, 408], "ζ = 1/4": [39, 71, 100, 149, 156, 201, 243, 391, 404], "ζ = 3/8*": [84, 100, 121, 156, 174, 221, 255, 376, 409], "ζ = 1/2": [104, 113, 129, 153, 190, 204, 281, 369, 415]}, "(ζ, ζ, 0)": {"ζ = 0": [0, 0, 0, 119, 171, 171, 264, 415, 415], "ζ = 1/8": [-17, 65, 92, 147, 159, 194, 245, 389, 406], "ζ = 1/6*": [-17, 84, 107, 150, 154, 228, 235, 380, 408], "ζ = 1/4": [44, 118, 122, 130, 172, 204, 293, 352, 425], "ζ = 1/3*": [40, 114, 114, 145, 178, 178, 328, 328, 436], "ζ = 1/2": [104, 113, 129, 153, 190, 204, 281, 369, 415]}, "(0, 0, ζ)": {"ζ = 0": [0, 0, 0, 119, 171, 171, 264, 415, 415], "ζ = 1/8*": [36, 36, 60, 133, 168, 168, 259, 409, 409], "ζ = 1/4": [59, 59, 105, 160, 164, 164, 247, 396, 396], "ζ = 3/8*": [64, 64, 127, 162, 162, 183, 236, 384, 384], "ζ = 1/2": [61, 61, 131, 162, 162, 191, 232, 380, 380]}}, "density_of_states": {"bin_width_cm-1": 25, "percent_of_modes": [0, 2, 4, 6, 17, 13, 5, 8, 8, 8, 3, 3, 1, 1, 4, 6, 10, 1], "percent_imaginary": 0.3}, "mean_frequency_cm-1": null, "zero_point_energy_meV_per_atom": null, "vibrational_entropy_J_per_K_mol_atoms": null, "isochoric_heat_capacity_J_per_K_mol_atoms": null}, "structure": {"cell": {"a": 4.066, "c": 4.002}, "sites": [["Y", "1a", 0, 0, 0], ["Si", "2d", "1/3", "2/3", 0.5]], "relaxed_in": "r²SCAN", "starting_structure": "a calculated one from the Materials Project"}, "ground_state": {"method": "r²SCAN", "program": "our DFT code", "energy_above_hull_meV_per_atom": 96, "magnetic_order": "none"}, "notes_on_the_results": {"notes": ["The force constants are from frozen waves at 12 distinct wavevectors, on a superlattice that is at least 16 Å across. One more wave was calculated, where the interpolation was imaginary. One further wave was calculated apart, and the interpolation doesn't use it.", "It isn't settled whether any mode is imaginary. The lowest calculated mode is 17i cm⁻¹ at q = (1/8, 1/8, 0). That mode's stiffness is within the calculation's noise of zero. It has 58% of its kinetic energy on Y and 42% on Si, and moves the atoms mostly perpendicular to c.", "The sums over the modes don't count as values, since they need every mode to be real, which is in doubt. With every imaginary mode, which is 0.3% of all, taken as a real one of the same size, the sums over the zone give a mean frequency of 209 cm⁻¹, a zero-point energy of 38.9 meV per atom, and at 298 K an entropy of 30.1 and a heat capacity of 22.5 J/(K·mol of atoms).", "The dispersion's lines are in the reciprocal axes of the conventional cell, and run from Γ up to the wave that doubles the primitive cell. A point with * is interpolated, which is least sure for the lowest branches, and can make a real mode imaginary. A mode with * that lies below the lowest calculated one may be the interpolation's own error. Here the interpolation may well make the lowest modes too soft.", "The remaining notes are on the crystal's structure and ground state.", "Another structure of this formula, one from the Materials Project in space group I4_1/amd, lies 17 meV per atom below the crystal."]}, "run_times": {"this_property": ["Our DFT code, r²SCAN single point, 2 runs (3 atoms): 10 s (3,072 k-points) and 13 s (2,688 k-points) on 4 vCPUs (AMD EPYC).", "Our DFT code, r²SCAN single point, 34 runs: from 12 s (3 atoms, 3,072 k-points) to 3.0 min (24 atoms, 676 k-points) on 16 vCPUs, summing to 26 min.", "phonopy, phonon spectrum and thermal properties from given force constants (3 atoms): 1 s on 4 vCPUs (AMD EPYC).", "phonopy, phonon density of states from given force constants (3 atoms): 2 s on 4 vCPUs (Intel Xeon).", "phonopy, phonon dispersion from given force constants (3 atoms): 1 s on 4 vCPUs (Intel Xeon).", "Together these used 7.0 vCPU-hours."]}}